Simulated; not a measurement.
{"property": "binding of a point defect to a dislocation", "host": "Si", "host_structure": "diamond-cubic", "dislocation": "Lomer edge dislocation", "burgers_vector": "1/2⟨110⟩, 3.85 Å long", "line": "⟨110⟩", "glide_plane": "{001}", "form": "5/7 ring (rings as seen along the line)", "defect": "interstitial V", "series": ["Interstitials at the Lomer edge dislocation in Si, by defect", "Interstitial V at the dislocations of Si, by dislocation", "Interstitial V at the Lomer edge dislocation in diamond-cubic elements, by host"], "definition": "The defect's energy in the perfect crystal less that at its best place found at the core, each over the same cell without it, so that a positive value means attraction. The defect is defined by the atoms added and removed, and may take any shape. The main value has the Fermi level at the middle of each method's own gap, and on each side the charge that HSE06 makes stable there, among those found. The cores' own bands keep their filling.", "cell": "A periodic cell of 560 atoms, 15.4 Å long along the line, has two straight dislocations of opposite sign. Each lies 19 Å from the nearest other, and the cell was strained to cancel its mean stress, except along the line. One dislocation takes the defect.", "method": "Plane-wave PAW DFT in our DFT code, at 0 K, with no vibrations or spin–orbit coupling. Every run has a cutoff of 330 eV (the middle of its fade, and below the program's default for many elements) and Gaussian smearing of 0.01 eV. r²SCAN relaxed the structures, at its own lattice. The values in HSE06 and a dielectric-dependent r²SCAN hybrid (8.5% exact exchange, which is 1/ε∞ in r²SCAN) are single points on those. Each supercell's energy follows our DFT code's search for lower electronic states, magnetic ones included. The reference is a perfect supercell of 576 atoms with the same length along the line. Forces are under 0.02 eV/Å, at the k-point (¼, ¼, ¼). Charged cells have Kumagai and Oba's correction, with r²SCAN's static permittivity (a mean of 11.7), and the two cells are aligned by the potential at the atoms farthest from the cores. A charge counts only where our own test finds its carriers bound to the defect, and not spread through the cell or along a core. A carrier that only a hybrid's own relaxation would trap is missed.", "search": "At the core the learned potential PET-OMat made 96 relaxations, from unlike hollows and other places and from random leaps. At each charge of the main search another learned potential relaxed 76 starts. In 232 more in all, the interstitial had changed places with a near atom. DFT relaxed 29 structures: the lowest of those, and at other charges its own lowest, and some for their likeness to the crystal's best. The perfect crystal was searched likewise, with 3 in DFT.", "known_errors": "This kind of calculation missed its small check against measurements. In Si, r²SCAN binds neutral O 44% and neutral B 90% more strongly than measured, and neutral Au 53% more weakly, though measurements average over sites. A weaker check of sites, mostly against images of nitride alloys, passed with 9 of 10: in eight cases in GaN, AlN and diamond (four from one experiment) r²SCAN puts the solute on the observed side of the core, as its size alone would, and in GaN it picks the dislocation that gathers more Al, but not the one that gathers more Mg. Binding energies in other hosts, and the charge levels, are unchecked. In 15 repeats, a cell with 1.8 times the atoms changed r²SCAN's binding by 0.025 eV (3%) on average, and by up to 0.08 eV (20%) for a charged dopant in GaAs. In 5, a longer line changed it by 0.016 eV (1%) on average. In 29 random cases, two searches from different seeds, one twice as wide and neither with exchanges of atoms, gave main values within 0.05 eV in 25. For a vacancy and an interstitial in SiC they differed by 0.6 and 0.7 eV (19 and 66%). In 6 cases the energy at some charge differed by over 0.1 eV, so the other charges and the levels are less sure. On 67 bindings in 14 semiconductors, r²SCAN in VASP differed by 0.024 eV (2%) on average, and at most by 0.18 eV (43%), for Cu in InP. That leaves out five in which VASP ended in another spin state, and those in which it gave no value. In 58 tests of r²SCAN, PBEsol and RPBE on small cells, these settings gave forces within 0.5% of those at 600 eV with the default cores.", "doubts": ["Some of these results are doubtful; see the notes after them."], "charge": {"at_the_core": 0, "in_the_perfect_crystal": 1}, "binding_energy_eV": {"r²SCAN": 0.4, "HSE06": 0.32, "dielectric-dependent r²SCAN hybrid": 0.39}, "by_charge": {"+2": {"r²SCAN at the core": "10 Si at 2.40–2.68 Å, 3.0 μB", "r²SCAN in the perfect crystal": "10 Si at 2.47–2.76 Å, 3.0 μB", "binding_eV": {"r²SCAN": 0.35, "HSE06": 0.34}}, "+1": {"r²SCAN at the core": "9 Si at 2.27–2.74 Å, 2.0 μB", "r²SCAN in the perfect crystal": "10 Si at 2.47–2.75 Å, 4.0 μB", "binding_eV": {"r²SCAN": 0.3, "HSE06": 0.17}}, "0": {"r²SCAN at the core": "7 Si at 2.51–2.99 Å, 3.0 μB", "r²SCAN in the perfect crystal": "10 Si at 2.48–2.73 Å, 5.0 μB", "binding_eV": {"r²SCAN": 0.59, "HSE06": 0.75}}, "−1": {"r²SCAN at the core": "9 Si at 2.32–2.86 Å, 0.0 μB, but not stable while the clean core is neutral, so the core itself may hold these carriers", "r²SCAN in the perfect crystal": "not calculated"}, "−2": {"r²SCAN at the core": "leaves electrons in a band", "r²SCAN in the perfect crystal": "not calculated"}, "−3": {"r²SCAN at the core": "leaves electrons in a band", "r²SCAN in the perfect crystal": "not calculated"}}, "charge_levels": {"about": "Transitions between the charges that count, in eV above the perfect crystal's valence edge, so with no shallow, hydrogen-like ones. HSE06 has only the charges that r²SCAN makes stable, or nearly so, in or near its gap, at the core or in the crystal. The core's are given only within the window in which the clean core stays neutral, as judged by the clean array's bands and by opening a bond to trap two carriers.", "r²SCAN": {"crystal's_gap": 0.77, "in_the_perfect_crystal": {"+2/+1": 0.21, "+1/0": 0.57}, "window": [0.21, 0.54], "at_the_core": {"+2/+1": 0.26, "+1/0": 0.28}, "binding_eV_with_the_Fermi_level_at_the_window's_ends": [0.35, 0.56]}, "HSE06": {"crystal's_gap": 1.15, "in_the_perfect_crystal": {"+2/+1": 0.44, "+1/0": 1.0}, "window": [0.23, 0.93], "at_the_core": {"+2/0": 0.51}, "binding_eV_with_the_Fermi_level_at_the_window's_ends": [0.34, 0.68]}}, "structures_in_r²SCAN": {"about": "Of the main states. Atoms are given in Å from the guest, with z along the line, and at the core y normal to {001}. The crystal's nearest neighbours are 2.36 Å apart. An interstitial's clean site is the six nearest atoms of the clean cell. A Löwdin charge depends on its basis, and suits only a comparison of the two places.", "clean_core": {"period_ang": 3.85, "in_7.70_ang_of_line": {"rings_of_3_4_5_or_7_atoms": {"5": 4, "7": 4}, "atoms_without_their_four_usual_neighbours": {}}, "shortest_and_longest_bonds_ang": {"Si–Si": [2.27, 2.56]}, "least_and_greatest_bond_angle_deg": [96, 129]}, "at_the_core": {"ang_from_the_core's_middle": 1.9, "side": "away from the extra half-plane (stretched)", "clean_site's_Voronoi_volume_percent_over_the_crystal's": 12.8, "electron's_potential_energy_at_the_clean_site_over_the_far_atoms'_eV": -0.47, "nearest_atoms": "7 Si at 2.51–2.99 Å", "host_atoms_that_moved_over_0.3_bonds": 0, "Lowdin_charge_e": 0.65, "moment_added_to_the_cell_muB": 3.0, "guest's_Hirshfeld_moment_muB": 2.42, "atoms": ["V 0.00 0.00 0.00", "Si 0.94 -1.33 1.91", "Si 0.93 -1.33 -1.92", "Si -1.82 0.03 1.85", "Si -1.81 0.03 -1.87", "Si -2.31 1.37 -0.01", "Si 0.77 -2.81 -0.01", "Si -0.54 2.94 -0.01", "Si 1.88 2.95 -0.01", "Si 3.42 1.23 -0.01", "Si 3.11 -0.12 1.93", "Si 3.11 -0.12 -1.94"]}, "in_the_perfect_crystal": {"nearest_atoms": "10 Si at 2.47–2.75 Å", "host_atoms_that_moved_over_0.3_bonds": 0, "Lowdin_charge_e": 0.61, "moment_added_to_the_cell_muB": 4.0, "guest's_Hirshfeld_moment_muB": 2.41, "charge_correction_eV": 0.07, "atoms": ["V 0.00 0.00 0.00", "Si -1.17 0.83 2.02", "Si -1.17 0.83 -2.02", "Si 0.00 -2.47 0.00", "Si 2.33 0.82 0.00", "Si 1.12 1.58 1.94", "Si -1.12 -1.58 -1.94", "Si -1.12 -1.58 1.94", "Si 1.12 1.58 -1.94", "Si 2.25 -1.59 0.00", "Si -2.25 1.59 0.00"]}}, "notes_on_the_results": {"doubts": ["With the guest taken out again, the dislocation relaxed up to 0.09 eV below the clean cell in r²SCAN. In every method such a fall is taken off the binding of each state whose core has changed in that way, which the main one's hasn't. A state that is only about halfway there is unsure by the whole fall, and a level includes any difference between its two charges' falls.", "So whatever happens over about 5 Å from a core may owe more to the cell than to a lone dislocation."]}, "run_times": ["r²SCAN relaxation of the host alone in the dipole's cell, with a search for lower electronic states, in our DFT code (560 atoms): 302 s on 32 vCPUs (AMD EPYC).", "a search of a defect's sites and shapes, with the learned potential PET-OMat, 2 runs (560 to 576 atoms): 184 to 236 s each on 16 vCPUs (AMD EPYC).", "r²SCAN relaxation of the defect in the dipole's cell, with a search for lower electronic states, in our DFT code, 29 runs (561 atoms): 44 to 94 s each on one H100.", "relaxations with a learned potential, and not DFT, 19 runs (561 to 577 atoms): 2 to 21 s each on one shared H100.", "r²SCAN relaxation of the host after the guest has left, in the dipole's cell, with a search for lower electronic states, in our DFT code (560 atoms): 25 s on one H100.", "HSE06 single point of the defect in the dipole's cell, with a search for lower electronic states, in our DFT code, 5 runs (561 atoms): 66 to 436 s each on one H100.", "HSE06 single point of the host alone in the dipole's cell, with a search for lower electronic states, in our DFT code (560 atoms): 49 s on one H100.", "r²SCAN relaxation of carriers that the clean core traps, in the dipole's cell, with a search for lower electronic states, in our DFT code, 2 runs (560 atoms): 529 to 591 s each on 32 vCPUs (AMD EPYC).", "dielectric-dependent r²SCAN hybrid single point of the defect in the dipole's cell, with a search for lower electronic states, in our DFT code (561 atoms): 141 s on one H100.", "dielectric-dependent r²SCAN hybrid single point of the host alone in the dipole's cell, with a search for lower electronic states, in our DFT code (560 atoms): 56 s on one H200.", "r²SCAN relaxation of the host alone in the perfect supercell, with a search for lower electronic states, in our DFT code (576 atoms): 321 s on 32 vCPUs (AMD EPYC).", "r²SCAN relaxation of the defect in the perfect supercell, with a search for lower electronic states, in our DFT code, 3 runs (577 atoms): 47 to 80 s each on one H100.", "HSE06 single point of the defect in the perfect supercell, with a search for lower electronic states, in our DFT code, 3 runs (577 atoms): 63 to 423 s each on one H100.", "HSE06 single point of the host alone in the perfect supercell, with a search for lower electronic states, in our DFT code (576 atoms): 47 s on one H100.", "dielectric-dependent r²SCAN hybrid single point of the defect in the perfect supercell, with a search for lower electronic states, in our DFT code (577 atoms): 531 s on one H100.", "dielectric-dependent r²SCAN hybrid single point of the host alone in the perfect supercell, with a search for lower electronic states, in our DFT code (576 atoms): 56 s on one H200."]}